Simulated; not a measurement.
{"formula": "Tl2B2Se7", "space_group": "C2/c", "property": "band gap under pressure", "method": {"name": "r²SCAN+rVV10, from cells of slightly less and more volume with the shape and atoms relaxed, at 0 K", "program": "dft", "known_error": "In our tests of r²SCAN on nine mostly stiff crystals without moments, the gap's dE/d ln V was on average 1.0 eV from the measured one and its dE/dP 7 meV per GPa, though a soft crystal's error per GPa can be many times that."}, "notes": ["The slopes leave out spin–orbit coupling, which can change them.", "The remaining notes are on the crystal's structure and ground state.", "The gap in r²SCAN+rVV10 is typically 20 to 30% too narrow, by our tests."], "structure": {"cell": {"a": 15.244, "b": 7.081, "c": 11.913, "beta": 119.24}, "sites": [["Tl", "8f", 0.1064, 0.2257, 0.0276], ["B", "8f", 0.1163, 0.2778, 0.3497], ["Se", "4e", 0, 0.4657, 0.25], ["Se", "8f", 0.0839, 0.0143, 0.2685], ["Se", "8f", 0.1283, 0.301, 0.5275], ["Se", "8f", 0.2316, 0.3891, 0.3301]], "relaxed_in": "r²SCAN+rVV10", "starting_structure": "a measured one from the Crystallography Open Database"}, "values": {"gap_slope_with_pressure_meV_per_GPa": null, "gap_slope_with_log_volume_eV": null, "least_direct_gap_slope_with_log_volume_eV": 2.09, "hydrostatic_bulk_modulus_GPa": 22.2}, "ground_state": {"method": "r²SCAN+rVV10", "program": "dft", "energy_above_hull_meV_per_atom": 0, "band_gap_eV": 1.48, "band_gap_with_spin_orbit_eV": 1.44, "magnetic_order": "none"}, "notes_on_the_results": {"notes": ["With 2% less and more volume (steps of 0.02 in ln V), and the shape and atoms relaxed, the pressure changes by +0.47 and −0.42 GPa, which is a bulk modulus of 22.2 GPa. Each 1% of volume changes a by 0.46%, b by 0.30% and c by 0.51%, and the angles too.", "The r²SCAN+rVV10 gap changes by −57 meV when squeezed and by +48 meV when stretched. Those make no single slope, as the bottom of the conduction bands moves to another k-point when stretched. The squeezed side alone gives a dE/d ln V of 2.83 eV and the stretched side 2.38, and neither counts as a result.", "The least direct gap changes by −44 meV when squeezed and by +40 meV when stretched, so its dE/d ln V is 2.09 eV and its dE/dP is −94.1 meV per GPa."]}, "run_times": {"this_property": ["r²SCAN+rVV10 relaxation in a fixed cell, 9 runs (22 atoms, 72 k-points): from 16 s (3 steps) to 55 s (6 steps) on 16 vCPUs (AMD EPYC), summing to 5.0 min.", "r²SCAN+rVV10 single point with band energies, 3 runs (22 atoms, 24 k-points): from 23 s (bands at 51 k-points) to 24 s (bands at 50 k-points) on 16 vCPUs (AMD EPYC), summing to 70 s.", "Together these used 98 vCPU-minutes."]}}